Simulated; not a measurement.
{"material": "amorphous SiO₂/largely crystalline HfO₂ with an oxide layer of 75% Ba and 25% Ca", "family": "dipole layers between amorphous silica and largely crystalline hafnia", "design": {"dopant": "Ca", "codopant": "Ba", "share": 75}, "added_cations_1e14_per_cm2": {"Ba": 5.44, "Ca": 1.81}, "method": "Learned potentials made this structure. NEP89 quenched the two films, and PET-MAD relaxed them, and then, with every mass set to 25 u, melted the middle of the stack at 5000 K, held it at 3200 K for 4.5 ps, cooled it to 1400 K in 9 ps and then to 100 K, and relaxed it. r²SCAN at 500 eV (PAW, Γ point, dipole correction) then relaxed it for up to 12 steps, towards 0.12 eV/Å. Atoms tagged 0 stayed where the potentials put them, and those tagged 2 moved as one body. The undoped stacks' and crystalline oxides' values were calculated beforehand in the DFT code, with the same PAW files. A threshold shift is the vacuum step of a blank, which is the same stack with a layer of HfO₂, less this stack's.", "check_against_measurements": "This method missed its check: for six elements, differences between mean shifts were 0.32 V off, where 0.25 was allowed and predicting no change gives 0.44. That supports a large change's direction, and not its size. The other quantities are unchecked. No measured shift was compared for Ba. No measured shift was compared for Ca.", "limits": "There is no silicon channel, gate metal or fixed charge, and the layer was put at the interface by hand. The potentials have no explicit long-range electrostatics. PET-MAD's energies favour large dipoles more than r²SCAN's do, so it probably exaggerates differences between layers. The slab's free faces can set its gap. The melt's height is fixed by an assumed volume for each oxide, which the added thickness mostly repeats.", "note": "This is one small glass. Its step scatters from glass to glass by 0.6 to 1.2 V, depending on the layer, so only the mean of many is a prediction. A state's shares are as the DFT code divides it among the atoms, and another division would give other shares.", "zero_of_the_shifts": "The blank only adds HfO₂ to HfO₂, which should shift nothing, yet its vacuum step lies 0.26 ± 0.05 V from that of the stack with no layer, for an unknown cause. So the zero of these shifts is unsure by about that much, and those from the blank were mostly more negative than the measured ones.", "threshold_shift_of_all_cells_V": {"mean": -1.33, "standard_error": 0.085, "cells": 128, "mean_from_the_stack_with_no_layer": -1.065}, "r2SCAN": {"vacuum_step_hafnia_less_silica_eV": 0.374, "slab_gap_eV": 3.635, "highest_filled_state_shares": {"Si": 0.0, "O": 0.94, "Hf": 0.03, "Ba": 0.02, "Ca": 0.01}, "lowest_empty_state_shares": {"Si": 0.25, "O": 0.67, "Hf": 0.0, "Ba": 0.07, "Ca": 0.0}, "threshold_shift_V": -2.291, "largest_force_left_eV_per_angstrom": 0.045, "dopants": {"Ba": {"effective_coordination_number": 5.47, "oxygen_bond_angstrom": 2.659, "share_of_its_oxygens_on_Si": 0.67, "share_of_its_oxygens_on_Hf": 0.53}, "Ca": {"effective_coordination_number": 4.96, "oxygen_bond_angstrom": 2.389, "share_of_its_oxygens_on_Si": 0.27, "share_of_its_oxygens_on_Hf": 0.73}}, "Si_O_Si_bridges": 41, "oxygens_on_one_Si": 14, "O_O_bonds": 0}, "structure_from_the_learned_potentials": {"cell_angstrom": [10.5, 10.5, 29.0], "elements": "Si Si O O Si O Si O O O O O Si O O O Si O O O O Si O O Si O O O O O Si O O O O O O Si O O Si O O O Si O O O O O O Si O Si O O O Si O Si Si O Si Si Si Si Si O Si O Si O O O O Hf O Hf O O Hf O O Hf Hf Hf O Hf Hf O Hf O O O O O O O O Hf Hf O O O Hf Hf O Hf O O O O O Hf O O Hf Hf O O O Hf O O O O O Hf O O O Hf Hf O O O O Hf Hf Hf O O O O O Ba Ba Ba O Ba Ca O Ba Ca Ba O O O O O", "tags": "1110110010101001010011110011100110001110111001110010000001111010000001102221222211111211211112222121222122122211211222111121112111222122112121211111111111111111", "positions_angstrom": [[8.03, 7.768, 11.979], [8.844, 1.306, 10.543], [9.778, 8.145, 9.348], [8.092, 8.083, 7.544], [0.02, 1.995, 8.522], [7.632, 6.746, 13.192], [3.524, 4.917, 7.569], [3.116, 3.634, 6.625], [1.401, 9.546, 9.435], [4.098, 6.416, 5.077], [4.314, 3.154, 11.211], [0.769, 2.7, 5.648], [2.975, 8.89, 12.488], [2.774, 8.664, 6.047], [2.64, 6.227, 7.21], [7.794, 1.567, 9.358], [5.498, 5.743, 5.71], [10.169, 2.232, 10.119], [1.29, 6.825, 5.122], [4.812, 10.078, 5.641], [3.36, 8.879, 10.78], [4.5, 4.638, 10.463], [8.107, 1.388, 11.945], [3.221, 0.928, 10.34], [6.309, 0.128, 5.836], [5.06, 5.32, 7.216], [7.354, 7.119, 10.585], [3.966, 5.803, 11.36], [3.457, 4.608, 9.144], [6.863, 2.955, 7.279], [2.055, 2.389, 6.604], [5.233, 1.962, 9.119], [2.732, 5.314, 14.208], [10.346, 6.828, 7.463], [1.585, 2.335, 8.163], [8.13, 5.674, 8.557], [4.284, 8.68, 13.364], [6.913, 0.342, 12.46], [5.61, 0.754, 11.504], [6.619, 6.899, 5.654], [10.292, 9.69, 9.331], [10.169, 0.403, 8.194], [9.621, 7.768, 11.957], [3.594, 10.123, 8.076], [2.75, 7.057, 5.816], [8.46, 4.818, 11.246], [6.066, 4.778, 10.018], [7.321, 8.963, 17.723], [6.418, 1.572, 5.076], [9.166, 7.465, 5.222], [6.724, 0.695, 13.983], [3.431, 10.082, 6.47], [10.021, 4.987, 5.711], [7.791, 7.989, 5.936], [2.642, 0.963, 6.106], [6.151, 4.342, 5.102], [6.517, 0.387, 7.421], [1.554, 5.938, 13.324], [2.013, 10.114, 12.871], [2.957, 9.987, 9.626], [4.653, 1.68, 10.603], [9.66, 3.036, 7.632], [7.509, 5.53, 10.166], [9.029, 7.041, 8.383], [10.364, 6.546, 5.852], [6.956, 3.012, 5.646], [6.589, 1.735, 8.306], [8.534, 3.008, 5.249], [9.867, 3.431, 6.057], [7.342, 9.28, 12.19], [8.689, 9.15, 16.86], [7.341, 9.453, 5.383], [5.968, 7.46, 23.918], [8.36, 9.209, 21.91], [3.16, 0.459, 23.865], [9.161, 5.03, 13.248], [5.639, 2.21, 22.106], [9.777, 0.456, 22.396], [5.967, 0.46, 23.918], [3.111, 9.211, 21.908], [0.489, 7.356, 18.381], [9.243, 4.061, 20.16], [1.419, 5.461, 18.685], [2.849, 2.094, 19.811], [0.03, 3.963, 18.168], [7.112, 9.209, 23.495], [1.96, 7.751, 19.653], [8.394, 2.111, 19.744], [4.526, 7.46, 22.391], [7.035, 7.608, 19.908], [3.304, 9.298, 19.757], [1.092, 2.756, 19.304], [0.167, 6.122, 14.19], [5.639, 5.709, 22.106], [3.11, 2.211, 21.908], [0.718, 0.456, 23.921], [3.11, 5.713, 21.909], [9.673, 3.199, 13.571], [8.408, 3.961, 23.87], [8.235, 5.902, 19.773], [1.864, 5.707, 23.496], [5.967, 3.961, 23.919], [0.388, 9.208, 22.108], [3.757, 2.002, 18.086], [7.113, 5.709, 23.496], [1.863, 2.207, 23.496], [6.031, 7.09, 16.217], [7.112, 2.209, 23.496], [0.718, 3.958, 23.924], [3.159, 3.96, 23.864], [7.126, 0.382, 19.578], [4.428, 7.401, 20.252], [8.36, 2.211, 21.911], [5.611, 7.412, 18.326], [9.082, 10.419, 15.964], [3.16, 7.46, 23.867], [9.776, 7.457, 22.396], [4.527, 3.961, 22.392], [4.396, 0.553, 20.296], [6.932, 5.708, 18.227], [6.318, 1.276, 16.757], [3.128, 5.818, 19.732], [0.388, 5.708, 22.109], [0.994, 5.024, 12.093], [9.423, 5.855, 17.97], [9.586, 7.395, 20.208], [0.387, 2.208, 22.111], [5.627, 1.403, 18.536], [3.826, 3.971, 20.235], [1.984, 0.178, 19.375], [0.72, 7.457, 23.921], [1.864, 9.206, 23.495], [9.776, 3.957, 22.397], [9.748, 9.1, 18.162], [8.409, 7.46, 23.87], [8.409, 0.458, 23.868], [9.181, 2.413, 17.895], [8.288, 9.286, 19.762], [4.527, 0.461, 22.393], [7.784, 6.149, 16.403], [5.638, 9.21, 22.105], [9.533, 0.417, 20.305], [8.36, 5.712, 21.911], [4.537, 9.166, 18.157], [1.303, 7.585, 16.687], [1.612, 6.626, 10.189], [5.137, 6.273, 13.622], [5.356, 9.744, 15.564], [7.963, 4.779, 15.015], [1.336, 2.483, 12.697], [2.309, 5.501, 16.418], [8.847, 7.799, 15.969], [10.477, 8.764, 14.076], [8.017, 2.009, 15.488], [0.848, 0.871, 17.288], [6.645, 2.899, 19.276], [4.064, 6.113, 18.011], [0.956, 3.618, 16.538], [9.522, 10.329, 10.588], [2.023, 7.454, 12.696]]}, "structure_after_r2SCAN": {"cell_angstrom": [10.5, 10.5, 29.0], "elements": "Si Si O O Si O Si O O O O O Si O O O Si O O O O Si O O Si O O O O O Si O O O O O O Si O O Si O O O Si O O O O O O Si O Si O O O Si O Si Si O Si Si Si Si Si O Si O Si O O O O Hf O Hf O O Hf O O Hf Hf Hf O Hf Hf O Hf O O O O O O O O Hf Hf O O O Hf Hf O Hf O O O O O Hf O O Hf Hf O O O Hf O O O O O Hf O O O Hf Hf O O O O Hf Hf Hf O O O O O Ba Ba Ba O Ba Ca O Ba Ca Ba O O O O O", "tags": "1110110010101001010011110011100110001110111001110010000001111010000001102221222211111211211112222121222122122211211222111121112111222122112121211111111111111111", "positions_angstrom": [[7.727, 7.905, 11.851], [8.848, 1.328, 10.54], [9.784, 8.152, 9.356], [8.092, 8.083, 7.544], [0.02, 2.001, 8.529], [7.11, 6.879, 12.941], [3.524, 4.917, 7.569], [3.116, 3.634, 6.625], [1.391, 9.584, 9.398], [4.098, 6.416, 5.077], [4.286, 3.242, 11.176], [0.769, 2.7, 5.648], [2.899, 9.032, 12.451], [2.774, 8.664, 6.047], [2.64, 6.227, 7.21], [7.78, 1.544, 9.36], [5.498, 5.743, 5.71], [10.152, 2.263, 10.108], [1.29, 6.825, 5.122], [4.812, 10.078, 5.641], [3.345, 8.986, 10.766], [4.443, 4.726, 10.466], [8.121, 1.469, 11.938], [3.166, 1.032, 10.255], [6.309, 0.128, 5.836], [5.06, 5.32, 7.216], [7.251, 7.291, 10.361], [3.883, 5.876, 11.364], [3.404, 4.646, 9.138], [6.863, 2.955, 7.279], [2.055, 2.389, 6.604], [5.208, 2.037, 9.053], [2.408, 5.466, 14.094], [10.346, 6.828, 7.463], [1.585, 2.335, 8.163], [8.13, 5.674, 8.557], [4.178, 8.727, 13.326], [6.831, 0.503, 12.392], [5.566, 0.885, 11.404], [6.619, 6.899, 5.654], [10.282, 9.706, 9.329], [10.141, 0.418, 8.19], [9.295, 7.683, 12.079], [3.594, 10.123, 8.076], [2.75, 7.057, 5.816], [8.279, 4.987, 11.235], [5.959, 4.909, 9.923], [6.987, 9.662, 17.437], [6.418, 1.572, 5.076], [9.166, 7.465, 5.222], [6.565, 0.897, 13.88], [3.431, 10.082, 6.47], [10.021, 4.987, 5.711], [7.791, 7.989, 5.936], [2.642, 0.963, 6.106], [6.151, 4.342, 5.102], [6.517, 0.387, 7.421], [1.298, 6.22, 13.215], [2.009, 10.303, 12.838], [2.936, 10.066, 9.612], [4.584, 1.787, 10.529], [9.66, 3.036, 7.632], [7.39, 5.661, 10.104], [9.029, 7.041, 8.383], [10.364, 6.546, 5.852], [6.956, 3.012, 5.646], [6.589, 1.735, 8.306], [8.534, 3.008, 5.249], [9.867, 3.431, 6.057], [7.218, 9.455, 12.039], [8.364, 9.772, 16.589], [7.341, 9.453, 5.383], [5.573, 8.154, 23.695], [7.966, 9.902, 21.687], [2.766, 1.153, 23.642], [8.846, 5.517, 13.204], [5.244, 2.903, 21.884], [9.383, 1.15, 22.173], [5.573, 1.154, 23.695], [2.716, 9.904, 21.685], [0.132, 8.006, 18.156], [8.842, 4.727, 19.93], [1.023, 6.108, 18.479], [2.501, 2.785, 19.585], [-0.378, 4.59, 17.989], [6.717, 9.902, 23.272], [1.6, 8.431, 19.399], [7.937, 2.772, 19.536], [4.131, 8.153, 22.168], [6.674, 8.301, 19.668], [2.946, 9.981, 19.549], [0.724, 3.407, 19.09], [-0.02, 6.464, 14.146], [5.244, 6.402, 21.883], [2.715, 2.904, 21.686], [0.324, 1.15, 23.698], [2.715, 6.406, 21.686], [9.299, 3.665, 13.611], [8.014, 4.654, 23.647], [7.874, 6.594, 19.589], [1.469, 6.4, 23.273], [5.573, 4.654, 23.696], [-0.006, 9.902, 21.885], [3.366, 2.679, 17.83], [6.718, 6.402, 23.273], [1.469, 2.901, 23.273], [5.695, 7.68, 16.064], [6.718, 2.902, 23.273], [0.323, 4.651, 23.701], [2.764, 4.653, 23.641], [6.721, 1.026, 19.329], [4.055, 8.063, 20.022], [7.965, 2.904, 21.688], [5.226, 8.031, 18.136], [8.874, 11.005, 15.697], [2.765, 8.153, 23.644], [9.381, 8.151, 22.173], [4.132, 4.654, 22.169], [4.023, 1.239, 20.06], [6.551, 6.327, 18.086], [5.891, 1.886, 16.443], [2.737, 6.489, 19.521], [-0.007, 6.401, 21.886], [0.764, 5.316, 11.977], [9.05, 6.524, 17.77], [9.23, 8.086, 19.981], [-0.007, 2.901, 21.888], [5.23, 2.009, 18.234], [3.449, 4.657, 20.013], [1.627, 0.847, 19.17], [0.325, 8.151, 23.698], [1.47, 9.9, 23.272], [9.381, 4.651, 22.174], [9.404, 9.729, 17.908], [8.014, 8.153, 23.648], [8.015, 1.152, 23.646], [8.779, 3.044, 17.701], [7.93, 9.972, 19.516], [4.133, 1.154, 22.17], [7.453, 6.754, 16.292], [5.244, 9.904, 21.882], [9.134, 1.098, 20.057], [7.965, 6.405, 21.688], [4.185, 9.815, 17.942], [0.949, 8.197, 16.435], [1.717, 6.715, 10.084], [4.856, 6.319, 13.818], [4.887, 10.236, 15.357], [7.626, 5.33, 14.975], [1.039, 3.006, 13.042], [1.908, 6.047, 16.25], [8.485, 8.397, 15.715], [10.328, 9.139, 13.966], [7.714, 2.526, 15.307], [0.442, 1.517, 17.149], [6.206, 3.52, 18.983], [3.675, 6.739, 17.796], [0.554, 4.207, 16.361], [9.533, 10.346, 10.598], [1.852, 7.676, 12.581]]}, "run_times": ["melt and quench of 2 cells with the learned potential PET-MAD, 64 runs (160 atoms): 2,040 to 4,809 s each on 4 vCPUs (AMD EPYC, Intel Xeon).", "r²SCAN relaxation, 128 runs (160 atoms): 93 to 1,182 s each on 16 vCPUs (AMD EPYC, Intel Xeon).", "HSE06 single point, 4 runs (160 atoms): 399 to 710 s each on 16 vCPUs (AMD EPYC, Intel Xeon)."]}